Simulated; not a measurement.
{"formula": "WCl4", "space_group": "P-1", "property": "electric field gradients and quadrupole couplings", "method": {"name": "r²SCAN+U+rVV10 (U = 3 eV on W)", "program": "dft", "known_error": "In our tests on 74 crystals, none a known magnet or with a U, 83 quadrupole couplings lay typically 10% from the measured ones, but small ones can be far off, and in four salts with nearly degenerate d orbitals Fe's Mössbauer splittings were mostly 1.6 to 3 times too large."}, "notes": ["The gradients are for atoms at rest. Vzz is the tensor's principal value of largest size. A coupling is the size of eQVzz/h, for the isotope's tabulated quadrupole moment Q (Stone, IAEA, INDC(NDS)-0833, 2021). A site's number counts its element's sites in the structure's order.", "Spin–orbit coupling is left out, which can move the gradients at and beside W. In our tests it moved some heavy elements' by next to nothing, and Bi's in Bi₂Se₃ by over half.", "We haven't compared a gradient at W with measurement, so the known error doesn't cover it.", "The gradients are those of the magnetic state, whose order, uneven filling of the orbitals or slight distortion can give a site a gradient or an asymmetry that the structure's symmetry forbids. Where it makes a site's atoms differ, the largest is given. An NQR line leaves out the hyperfine field of that order, which would split it.", "The remaining notes are on the crystal's structure and ground state.", "The magnetic orders were compared without spin–orbit coupling, which is strong on W, and can change which is lowest.", "r²SCAN+U+rVV10 can choose the wrong magnetic order, or give one to a crystal that really has none.", "With a U, an order of the d orbitals can distort a crystal far more than it really does."], "caution": "Some of these results are doubtful; see the notes after them.", "values": {"sites": {"W": {"Vzz_1e21_V_per_m2": 32.0, "asymmetry": 0.71}, "Cl1": {"Vzz_1e21_V_per_m2": -14.4, "asymmetry": 0.4, "Vzz_axis": "at 90° to its shortest bond (to W)", "isotope": "35Cl", "quadrupole_coupling_size_MHz": 28.5, "highest_NQR_line_MHz": 14.6}, "Cl2": {"Vzz_1e21_V_per_m2": -10.3, "asymmetry": 0.98, "isotope": "35Cl", "quadrupole_coupling_size_MHz": 20.4, "highest_NQR_line_MHz": 11.7}, "Cl3": {"Vzz_1e21_V_per_m2": -10.3, "asymmetry": 0.98, "isotope": "35Cl", "quadrupole_coupling_size_MHz": 20.4, "highest_NQR_line_MHz": 11.7}, "Cl4": {"Vzz_1e21_V_per_m2": -14.5, "asymmetry": 0.54, "Vzz_axis": "at 90° to its shortest bond (to W)", "isotope": "35Cl", "quadrupole_coupling_size_MHz": 28.7, "highest_NQR_line_MHz": 15.0}}}, "structure": {"cell": {"a": 6.724, "b": 6.839, "c": 6.901, "alpha": 104.88, "beta": 106.7, "gamma": 115.57}, "sites": [["W", "2i", 0.2459, 0.2465, 0.0004], ["Cl", "2i", 0.0221, 0.7996, 0.8192], ["Cl", "2i", 0.0363, 0.7713, 0.3012], ["Cl", "2i", 0.4701, 0.7349, 0.6989], ["Cl", "2i", 0.4792, 0.6938, 0.1745]], "relaxed_in": "r²SCAN+U+rVV10 (U = 3 eV on W)", "starting_structure": "a calculated one from the Materials Project"}, "ground_state": {"method": "r²SCAN+U+rVV10", "program": "dft", "energy_above_hull_meV_per_atom": 31, "magnetic_order": "antiferromagnetic"}, "notes_on_the_results": {"notes": ["By Löwdin's projections, Cl1's p orbital along the axis of Vzz holds 1.90 electrons, and the two across it 1.70 each on average; Cl2's p orbital along the axis of Vzz holds 1.92 electrons, and the two across it 1.73 each on average; Cl4's p orbital along the axis of Vzz holds 1.90 electrons, and the two across it 1.70 each on average. These counts move charge from anions to cations, so they compare only between sites with like neighbours, and to about 0.03 electron. In our tests such counts followed large changes of a gradient, but not always those of about 10%.", "Where the asymmetry is near 1, Vzz's sign and axis say little.", "The remaining notes are on the crystal's structure and ground state.", "The crystal's relaxation began in space group C2/m with 10 atoms in the primitive cell, and didn't keep that symmetry.", "Another structure of this formula, one built by analogy with a form of MoCl₄, in space group P2/c, lies 29 meV per atom below the crystal.", "The electrons with a U may settle in several states, and this is the lowest that a search found in this cell.", "The gap in r²SCAN+U+rVV10 may be too narrow, but a U on Mo or W can also open a gap in a crystal that is really a metal."]}, "run_times": {"this_property": ["r²SCAN+U+rVV10 single point with electric field gradients (20 atoms, 90 k-points, spin-polarised): 55 s on 16 vCPUs (AMD EPYC).", "r²SCAN+U+rVV10 single point (20 atoms, 90 k-points, spin-polarised): 67 s on 16 vCPUs (AMD EPYC).", "Together these used 33 vCPU-minutes."]}}